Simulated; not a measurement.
{"formula": "MnCoSb", "space_group": "Fm-3m", "property": "relaxed structure and formation energy", "method": {"name": "r²SCAN", "program": "dft", "known_error": "On magnetic metals in our tests, it missed measured formation enthalpies by 0.08 eV per atom and volumes by 2% on average."}, "notes": ["A learned potential took the relaxation's first steps, and DFT finished it. No distortion of lower symmetry was looked for, except any that an order of spins or orbitals brings, so the crystal may be unstable against one.", "The values with spin–orbit coupling rest on a further run, with no atom moved and the spins started along c. All the others leave it out.", "The hull is built from a list of measured and predicted phases of these elements, in the same method. Most of those were relaxed by a learned potential and then loosely by DFT, which in a few left the potential's cell as it was.", "In our tests the cohesive energies of 22 transition metals missed by 0.4 eV per atom on average, and a compound carries its elements' errors in proportion.", "The states at the Fermi level are averaged over about 0.1 eV.", "A label such as Mn1 counts that element's sites, in the structure's order.", "The relaxed crystal is itself among the listed phases, one from the Materials Project.", "r²SCAN puts the magnetic metals Cr, Fe and Co too low in energy beside many of their compounds, so one that has been made can seem unstable, most of all where that element is among its competing phases. In our tests, the formation energies of CoSb, Co₂P, Zr₂Co, HfCo₂, FeGe, FeSi and Cr₃Si lay about 0.1 to 0.2 eV per atom above measured ones, but those of Pt's alloys with Cr or Fe (CrPt₃, FePt, FePt₃ and Fe₃Pt) lay about as far below.", "r²SCAN can give a metal moments that are too large, or that the real one lacks, and can choose the wrong order.", "r²SCAN's large moments on Mn made several metals' volumes over 5% too large in our tests."], "structure": {"cell": {"a": 11.672}, "sites": [["Mn", "4a", 0, 0, 0], ["Mn", "4b", 0.5, 0.5, 0.5], ["Mn", "24d", 0, 0.25, 0.25], ["Co", "32f", 0.1222, 0.1222, 0.1222], ["Sb", "8c", 0.25, 0.25, 0.25], ["Sb", "24e", 0.258, 0, 0]], "relaxed_in": "r²SCAN", "before_relaxation": {"source": "a calculated one from the Open Quantum Materials Database", "space_group": "Fm-3m", "cell": {"a": 11.542}, "sites": [["Mn", "4a", 0, 0, 0], ["Mn", "4b", 0.5, 0.5, 0.5], ["Mn", "24d", 0, 0.25, 0.25], ["Co", "32f", 0.121, 0.121, 0.121], ["Sb", "8c", 0.25, 0.25, 0.25], ["Sb", "24e", 0.2686, 0, 0]]}}, "values": {"formation_energy_eV_per_atom": -0.191, "energy_above_hull_meV_per_atom": 0, "cohesive_energy_eV_per_atom": 3.69, "band_gap_eV": 0.0, "states_at_fermi_level_per_eV_per_atom": 0.34, "unenhanced_sommerfeld_coefficient_mJ_per_K2_per_mol_of_atoms": 0.79, "density_g_per_cm3": 7.87, "volume_Å3_per_atom": 16.57, "magnetic_order": "ferrimagnetic", "kind_of_order_is_decided_in_this_method": true, "net_moment_μB_per_formula_unit": 3.67, "formation_energy_with_spin_orbit_eV_per_atom": -0.188, "band_gap_with_spin_orbit_eV": 0.0, "states_at_fermi_level_with_spin_orbit_per_eV_per_atom": 0.33, "dimensions_of_bonding": 3, "is_polar": false, "nearest_neighbours_Å": {"Mn–Co": 2.47, "Co–Sb": 2.57, "Mn–Sb": 2.82}, "neighbours": {"Mn1": "8 Co at 2.47 Å and 6 Sb at 3.01 Å", "Mn2": "6 Sb at 2.82 Å [octahedron]", "Mn3": "4 Co at 2.55 Å and 6 Sb at 2.92 Å", "Co": "4 Mn (1 at 2.47 and 3 at 2.55 Å), 4 Sb (3 at 2.57 and 1 at 2.58 Å) and 3 Co at 2.85 Å", "Sb1": "4 Co at 2.58 Å and 6 Mn at 2.92 Å", "Sb2": "4 Co at 2.57 Å and 6 Mn (1 at 2.82, 4 at 2.92 and 1 at 3.01 Å)"}, "shortest_distances_of_other_pairs_Å": {"Sb–Sb": 4.0}, "lowest_mixture_of_other_formulas": [{"formula": "Co2MnSb", "space_group": "Fm-3m", "share_of_atoms": 0.667, "formation_energy_eV_per_atom": -0.165, "structure_is_from": "the Materials Project"}, {"formula": "MnSb", "space_group": "P6_3/mmc", "share_of_atoms": 0.333, "formation_energy_eV_per_atom": -0.235, "structure_is_from": "the Materials Project"}], "energy_above_that_mixture_meV_per_atom": -2}, "measured": ["Measured: saturation moment per atom 1.27 μB (Fm-3m superstructure of C1b, stoichiometric bulk sample).", "Measured: saturation moment per atom 1.333 μB (magnetization)."], "notes_on_the_results": {"notes": ["The formation energy is relative to antiferromagnetic δ-Mn (lower in r²SCAN than its usual form), ferromagnetic fcc Co (lower in r²SCAN than its usual form) and rhombohedral Sb.", "Another structure of this formula, one from the Materials Project in space group P4/nmm, lies 17 meV per atom above the crystal."]}, "run_times": {"relaxation_and_ground_state": ["The learned potential PET-OMat, first guess at the structure, which DFT may not use (24 atoms): 7 s on 4 vCPUs (AMD EPYC).", "r²SCAN single point (24 atoms, 3×3×3 k-mesh, spin-polarised): 4.8 min on 4 vCPUs (Intel Xeon).", "r²SCAN single point, 62 runs (spin-polarised): from 21 s (24 atoms, 5×5×5 k-mesh, light settings) to 30 min (48 atoms, 64 k-points, light settings) on 16 vCPUs, summing to 2.9 h.", "r²SCAN single point, 16 runs (24 atoms, 5×5×5 k-mesh, spin-polarised, light settings): 2.9 to 9.3 min each on 32 vCPUs, summing to 82 min.", "r²SCAN relaxation, 2 runs (24 atoms, 5×5×5 k-mesh, spin-polarised, 5 steps): 2.2 to 3.0 min each on 16 vCPUs (AMD EPYC).", "r²SCAN single point, with its SCF unconverged, 8 runs (24 atoms, 5×5×5 k-mesh, spin-polarised, light settings): 6.2 to 16 min each on 16 vCPUs, summing to 77 min.", "r²SCAN single point with band energies (24 atoms, 6×6×6 k-mesh, bands at 29 k-points, spin-polarised): 75 s on 16 vCPUs (Intel Xeon).", "r²SCAN single point with density of states (24 atoms, 4×4×4 k-mesh, 8×8×8 k-mesh for the density of states, spin-polarised): 74 s on 16 vCPUs (AMD EPYC).", "r²SCAN+SOC single point with density of states (24 atoms, 4×4×4 k-mesh, 8×8×8 k-mesh for the density of states): 19 min on 16 vCPUs (AMD EPYC).", "Together these used 118 vCPU-hours."]}}